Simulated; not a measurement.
{"formula": "Co2Ti3Sb(PO4)6", "space_group": "P1", "property": "band gap and magnetic moments under pressure", "method": {"name": "r²SCAN+U (U = 2.3 eV on Co and 1.4 eV on Ti), from cells of slightly less and more volume with the shape and atoms relaxed, at 0 K", "program": "dft", "known_error": "In our tests of r²SCAN on nine mostly stiff crystals without moments, the gap's dE/d ln V was on average 1.0 eV from the measured one and its dE/dP 7 meV per GPa, though a soft crystal's error per GPa can be many times that, and those tests say nothing of a magnet's slopes."}, "notes": ["The slopes leave out spin–orbit coupling, which can change them.", "The remaining notes are on the crystal's structure and ground state.", "In our tests on oxides, the gap in r²SCAN with a U missed measured ones by 0.5 eV on average, and was about as often too wide as too narrow.", "r²SCAN+U can choose the wrong magnetic order, or give one to a crystal that really has none.", "With a U, an order of the d orbitals can distort a crystal far more than it really does."], "caution": "The crystal's structure or ground state is in some doubt; see the notes after the results.", "structure": {"cell": {"a": 8.418, "b": 8.433, "c": 8.46, "alpha": 62.15, "beta": 62.14, "gamma": 62.23}, "sites": [["Co", "1a", 0, 0, 0], ["Co", "1a", 0.4906, 0.5005, 0.5012], ["Ti", "1a", 0.3466, 0.3483, 0.3509], ["Ti", "1a", 0.6453, 0.6472, 0.6414], ["Ti", "1a", 0.8555, 0.8538, 0.856], ["Sb", "1a", 0.157, 0.1559, 0.1474], ["P", "1a", 0.047, 0.749, 0.4529], ["P", "1a", 0.2465, 0.5568, 0.9254], ["P", "1a", 0.4575, 0.049, 0.7431], ["P", "1a", 0.5564, 0.928, 0.2441], ["P", "1a", 0.7441, 0.4556, 0.0452], ["P", "1a", 0.9298, 0.2464, 0.5594], ["O", "1a", 0.0526, 0.9109, 0.2614], ["O", "1a", 0.0877, 0.7511, 0.9327], ["O", "1a", 0.0988, 0.3118, 0.4914], ["O", "1a", 0.1801, 0.4288, 0.9084], ["O", "1a", 0.2382, 0.5915, 0.437], ["O", "1a", 0.2652, 0.0531, 0.9037], ["O", "1a", 0.311, 0.4772, 0.0944], ["O", "1a", 0.4057, 0.598, 0.7342], ["O", "1a", 0.4223, 0.9189, 0.1789], ["O", "1a", 0.4408, 0.2406, 0.5862], ["O", "1a", 0.4847, 0.0965, 0.3074], ["O", "1a", 0.5111, 0.8892, 0.6707], ["O", "1a", 0.5845, 0.4364, 0.2346], ["O", "1a", 0.5923, 0.7357, 0.4034], ["O", "1a", 0.6198, 0.0044, 0.8099], ["O", "1a", 0.6762, 0.512, 0.8814], ["O", "1a", 0.7377, 0.4053, 0.5941], ["O", "1a", 0.7514, 0.9307, 0.0862], ["O", "1a", 0.8082, 0.6185, 0.0052], ["O", "1a", 0.887, 0.6785, 0.5012], ["O", "1a", 0.9059, 0.2643, 0.0493], ["O", "1a", 0.9277, 0.1804, 0.4231], ["O", "1a", 0.9333, 0.0874, 0.7527], ["O", "1a", 0.9995, 0.8119, 0.6186]], "relaxed_in": "r²SCAN+U (U = 2.3 eV on Co and 1.4 eV on Ti)", "starting_structure": "a calculated one from the Alexandria database"}, "values": {"gap_slope_with_pressure_meV_per_GPa": null, "gap_slope_with_log_volume_eV": null, "least_direct_gap_slope_with_log_volume_eV": null, "log_moment_slope_with_log_volume": null, "hydrostatic_bulk_modulus_GPa": null}, "ground_state": {"method": "r²SCAN+U", "program": "dft", "energy_above_hull_meV_per_atom": 58, "band_gap_eV": 0.66, "band_gap_with_spin_orbit_eV": 0.66, "magnetic_order": "ferrimagnetic", "kind_of_order_is_decided_in_this_method": false}, "notes_on_the_results": {"notes": ["Under pressure the cell shears or folds, by up to 15.5%, so no slope is given.", "The remaining notes are on the crystal's structure and ground state.", "The crystal's relaxation began in space group R3 with 36 atoms in the primitive cell, and didn't keep that symmetry.", "The magnetic order is undecided, since the lowest states are too close to rank with confidence."]}, "run_times": {"this_property": ["r²SCAN+U relaxation in a fixed cell, 9 runs (36 atoms, 108 k-points, spin-polarised): from 3.1 min (1 step) to 55 min (24 steps) on 16 vCPUs (AMD EPYC), summing to 3.6 h."]}}